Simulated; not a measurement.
{"property": "adsorption energy", "adsorbate": "H2O", "adsorbate_name": "water", "adsorbate_formula": "H2O", "surface": "bare amorphous Al₂O₃", "series": ["Adsorption of the hydrides of C, N, O and F on bare amorphous Al₂O₃, changing the element", "Adsorption of water and the alcohols, ROH, on bare amorphous Al₂O₃, changing the group R", "Adsorption of OHx on bare amorphous Al₂O₃, changing the number of H", "Adsorption of oxidants on bare amorphous Al₂O₃, changing the oxidant", "Adsorption of H2O on bare Al₂O₃, changing its form and face", "Adsorption of H2O on amorphous Al₂O₃, changing how the surface is ended"], "definition": "The energy of the slab with one adsorbate, less those of the relaxed clean slab and the free adsorbate, so that a negative one means binding. It has no zero-point, thermal or spin–orbit term.", "method": "Plane-wave PAW DFT, with a dipole correction and Gaussian smearing of 0.01 eV, extrapolated to none. r²SCAN+rVV10 relaxed the slabs at a cutoff of 570 eV with the Γ point. rev-vdW-DF2, RPBE-D3, HSE06-D3 and ωB97M-V are self-consistent single points on those structures, at 510 eV (570 for ωB97M-V). D3 is the dftd3 library's, with zero damping for RPBE and Becke–Johnson damping for HSE06. The free adsorbate is in a box, at Γ. The DFT code's cutoffs are the middle of a smooth edge, and its single points have its search for lower electronic states. The slab's runs have no spin, and that with the adsorbate was tested for a magnetic state.", "slab": "The slab was cut from a glass that the learned potential PET-MAD-S 1.6 quenched from the melt, and that r²SCAN+rVV10 relaxed to zero stress. Its lower part is held, and carries three split water molecules. That potential placed the water, and annealed the slab, and r²SCAN+rVV10 then chose among several forms. Its cell has 36 Al, 57 O and 6 H, and one adsorbate on one side, which is 0.90 per nm².", "search": "The learned potential PET-MAD with D3 proposed poses from 80 starts and 24 further moves, and a second search proposed other sites for a product. DFT took a few steps in 12 trials, and went on to relax 4. The search was for the whole molecule, and didn't look for its reactions, whose products may lie much lower. Starts were put in contact, so a barrier may lie between the gas and a structure here.", "known_errors": "Against 25 measured energies of small molecules on bare MgO, TiO₂ and ZnO, r²SCAN+rVV10 passed our check. It missed them by 0.12 eV on average (20% of their mean), always binding too strongly, and changes between like cases by 0.08 eV (23%). The other methods' errors in the energies were 9% in rev-vdW-DF2, 17% in RPBE-D3, 24% in HSE06-D3 and 19% in ωB97M-V. None of those faces was a glass, so this case counts as unchecked. In 76 adsorptions of molecules on silicon and, less often, its oxide and nitride, mostly weak ones, the mean differences from our values corrected to CCSD(T) were 8% (0.05 eV) for r²SCAN+rVV10, 10% for rev-vdW-DF2, 12% for ωB97M-V, 15% for RPBE-D3 and 17% for HSE06-D3. In 70 random cases, two searches that were at least as thorough as this one differed by over 0.05 eV in five (by up to 1.2 eV, or about 50%), and in a sixth only one of them found a minimum with the molecule whole. So a lower structure is missed in a few per cent or more. In 25 cases, 1.3 to 2 times the area moved the energy by 0.02 eV on average (1%), and 0.19 at most. In 27 cases on nine crystalline faces, a slab half as thick again moved it by 0.01 eV on average (1%) and 0.08 at most, but on rutile TiO₂(110) the thickness moved it by up to 0.3 eV (12%). ", "notes": ["This is one patch of 1.1 nm² of one glass, whose sites differ from each other and from other patches'."], "lower_product_from_another_start": {"about": "So in r²SCAN+rVV10 the whole adsorbate is at best metastable. The barrier to this wasn't calculated and may be high, and other products may lie lower.", "binding": "It is split into OH (bonded to the surface's Al) and H (bonded to the surface's O). Within the adsorbate 1 O–H bond opened. Within the slab 1 Al–O bond opened and 1 Al–O bond formed.", "energy_from_the_same_zero_eV": {"r²SCAN+rVV10": -2.18, "rev-vdW-DF2": -2.01, "RPBE-D3": -1.83, "HSE06-D3": -2.1, "ωB97M-V": -2.1}}, "log10_of_the_desorption_rate_per_s": {"about": "Only an estimate, which takes the binding energy for the barrier. Its prefactor of 1e15 per second is assumed, and could be off by two or three powers of ten. Each 0.1 eV of error in the energy is about another, and r²SCAN+rVV10 mostly binds too strongly, so the true rate is probably higher, and may lie outside the range. A reaction may come first.", "150 °C": {"r²SCAN+rVV10": -1, "range_over_the_functionals": [-1, 2]}, "300 °C": {"r²SCAN+rVV10": 3, "range_over_the_functionals": [3, 5]}}, "in_r²SCAN+rVV10": {"geometry": {"about": "A bond here is a distance within 0.4 Å of the sum of two covalent radii, or 0.3 Å with H.", "binding": "Its O is bonded to 1 Al of the surface. It donates 1 hydrogen bond.", "bonds_to_the_surface": {"adsorbate O (which had bonds to 2 H) to surface Al (which had bonds to 4 O)": {"ang": [1.99], "bond_index_ICOBI": [0.35]}}, "hydrogen_bonds_ang": [{"adsorbate O–H···O": 2.08}], "height_of_its_lowest_O_over_the_outermost_O_ang": -0.49, "its_most_changed_bonds_free_and_adsorbed_ang": {"O–H": [[0.96, 0.981], [0.96, 0.972]]}, "angles_free_and_adsorbed_deg": {"at its bonded O": [[104.4], [108.5]]}, "largest_move_in_the_slab_but_for_H_ang": {"Al": 0.2}, "shortest_distance_to_its_periodic_images_ang": 9.15}, "parts_of_the_energy_eV": {"straining_the_slab": 0.41, "straining_the_adsorbate": 0.03, "joining_the_two_in_those_shapes": -1.78}, "rVV10's_term_within_the_whole_eV": -0.15, "bader_charges_e": {"net_on_the_adsorbate's_atoms": -0.01, "at_its_closest_bonds_before_and_after": {"adsorbate O (which had bonds to 2 H)": [-1.14, -1.28], "surface Al (which had bonds to 4 O)": [2.58, 2.6]}}, "dipole_of_the_free_adsorbate_debye": 1.84, "shift_of_the_vacuum_level_on_adsorption_eV": -0.25, "vibrations": {"about": "Harmonic and unscaled. The slab is fixed but for atoms bonded to the adsorbate (unless 6.5 or more times as heavy as their partner), so some modes are partly the slab's. The zero-point change is with all of it fixed. The adsorbed list has only modes with over 12% of their kinetic energy on the adsorbate. Modes against the surface are rough, and those under 100 cm⁻¹ aren't listed.", "free_per_cm": [3914, 3808, 1639], "adsorbed_per_cm": [3657, 3487, 1633, 851, 693, 582, 527, 448, 403, 284, 195, 159], "change_of_zero_point_energy_on_adsorption_eV": 0.13}, "other_relaxed_structures": [{"binding": "Its O is bonded to 1 Al of the surface. It donates 1 hydrogen bond. Within the slab 1 Al–O bond formed.", "closest_bonds": ["adsorbate O (which had bonds to 2 H) to surface Al (which had bonds to 4 O), 1.96 Å"], "energy_from_the_same_zero_eV": -1.32}], "structure": {"about": "In Å, from the slab's nearest atom, with z along the outward normal.", "cell_ang": [[10.363, 0.0, 0.0], [-0.074, 10.699, 0.0], [0.0, 0.0, 27.0]], "adsorbate": ["O 0.65 -0.13 1.88", "H 1.31 -0.85 1.96", "H 1.07 0.70 2.14"], "nearest_atoms_of_the_slab": ["Al 0.00 0.00 0.00", "O 2.86 -2.09 1.32", "O 2.21 2.43 1.13", "O 0.26 -1.78 -0.18", "O -0.66 1.61 0.41", "O 1.72 0.14 -0.59", "Al 2.85 1.28 0.04", "O -2.31 -0.34 1.43", "Al 2.16 -3.67 1.05", "O 0.66 -3.87 1.87", "Al 1.95 -1.68 -1.07", "Al 4.20 -1.29 0.62", "Al -2.27 1.33 1.12", "O 4.34 0.47 0.78", "Al 1.75 4.01 0.68", "O -1.19 -0.01 -1.48", "O 0.07 4.27 1.08", "O 2.06 -3.53 -0.77"]}}, "orbital_levels_from_the_vacuum_eV": {"about": "A thin slab's edges differ from a thick crystal's, and may be those of either face. An empty level within 1.2 eV of the vacuum is left out.", "r²SCAN+rVV10": {"clean_slab_over_the_whole_zone": {"highest_filled": -7.2, "lowest_empty": -2.87}, "free_adsorbate": {"highest_filled": -7.59}, "with_the_adsorbate_on_the_mesh": {"highest_filled": -7.01, "lowest_empty": -2.62, "shares_of_those_on_the_adsorbate": [0.0, 0.02]}}, "HSE06": {"clean_slab_over_the_whole_zone": {"highest_filled": -8.03, "lowest_empty": -2.64}, "free_adsorbate": {"highest_filled": -8.68}, "with_the_adsorbate_on_the_mesh": {"highest_filled": -7.84, "lowest_empty": -2.39, "shares_of_those_on_the_adsorbate": [0.0, 0.02]}}}, "runs_below": "They are those on the slab with its adsorbate, and any that ran out of memory. The references' had like inputs, and are left out with their warnings. The first steps were stopped after six on purpose, which the DFT code can call a failure.", "run_times": ["search for poses with the learned potential PET-MAD-S 1.6.0 and D3 (102 atoms): 846 s on 16 vCPUs (AMD EPYC).", "r²SCAN+rVV10 first steps from several poses in the DFT code, 4 runs (102 atoms): 90 to 284 s each on 8 vCPUs (AMD EPYC).", "r²SCAN+rVV10 relaxation, 2 runs (102 atoms): 40 to 69 s each on 8 vCPUs (AMD EPYC, Intel Xeon).", "relaxations with a learned potential, and not DFT (102 atoms): 22 s on one shared H100.", "r²SCAN+rVV10 forces at displaced structures, for vibrations, in the DFT code (102 atoms): 474 s on 8 vCPUs (AMD EPYC).", "r²SCAN+rVV10 single point, 3 runs (102 atoms): 73 to 159 s each on 8 vCPUs (AMD EPYC).", "rev-vdW-DF2 and RPBE single points, 2 runs (102 atoms): 26 to 31 s each on 8 vCPUs (AMD EPYC).", "HSE06 single point, 2 runs (102 atoms): 12 to 15 s each on one H200.", "ωB97M-V single point, 2 runs (102 atoms): 16 to 25 s each on one H200."]}